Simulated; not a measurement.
{"material": "Au on SiGe(110)", "family": "semiconductors under one contact", "design": {"semiconductor": "SiGe", "face": "(110)", "contact": "Au"}, "name": "Au on SiGe(110)", "semiconductor": "SiGe", "semiconductor_face": "(110)", "contact": "Au", "contact_structure": "fcc", "contact_space_group": "Fm-3m", "spin": "none, so any magnetic order is left out", "terminating_element": null, "segregated_element": null, "method": "Periodic cells of alternating semiconductor and contact, each with two interfaces and its own orientation of the contact, which takes the strain. The learned potential PET-MAD chose each cell's endings and arrangement. Our DFT code then relaxed all but the semiconductor's middle in r²SCAN (PAW, 480 eV). A barrier joins r²SCAN's Fermi level to the bulk's HSE06 band edges through the electrostatic potential in that middle, with spin–orbit coupling in the valence edge. It and the interface energy are means of the cell's two interfaces. The interface energy is against the bulk semiconductor and the strained contact, whose strain energy is the learned potential's, at the chemical potentials given, and against the pure element for any added atoms. A relaxation has settled once its forces are under 0.12 eV/Å and the next step promises under 0.03 eV, or once they are under 0.35 eV/Å and two steps have gained under 0.03 eV.", "check_against_measurements": {"summary": "The calculated electron barriers were compared with 84 published values, for cleanly laid metals and a few silicides on 16 semiconductors, and their difference between two semiconductors under one contact was 0.42 eV off (root mean square), or 0.38 eV without two partly finished cases. Diamond, SiC, GaN and ZnO were then set aside, as their barriers had been 0.6 to 1.2 eV off in separate checks of changing the contact, and on the other eleven it was 0.30 eV off, against 0.58 eV for predicting none, with barriers that were 0.16 eV too low on average, and nearly 0.4 eV on ZnS, ZnTe and CdTe. The difference between two contacts on one III–V crystal was worse than predicting none, and so was that between two nitrides or other such compounds on Si or Ge. On Ge, counting a later comparison, six of the seven contacts that were calculated under 0.35 eV measure 0.49 to 0.60. The ordered alloys, InAs, GaSb, AlSb, AlP, BP, BAs, BeTe, CdSe, the polar faces of CdS, compound contacts on any of these but Si and Ge, hole barriers, interface energies and the effect of changing the face are unchecked.", "properties": {"electron barrier": {"bar": "missed, with an error in a change of 0.42 eV, against a bar of 0.40 and 1.50 for predicting no change, once two partly finished cases are counted", "least_change_taken_as_resolved": "0.45 eV"}}, "failed": {"a barrier's change between two contacts on one III–V crystal": "an error in a change of 0.22 eV, against a bar of 0.40 and 0.17 for predicting no change", "a barrier's change between two nitrides or other such compounds on Si or Ge": "an error in a change of 0.36 eV, against a bar of 0.40 and 0.26 for predicting no change"}}, "notes": ["every interface is clean and at 0 K; the search lets the outer 3 to 4 Å of each crystal mix, which for a reactive metal can take up most or all of the contact, as that may be only 11 Å thick", "the search is short and can miss the lowest arrangement, and the barriers have no image lowering or band bending", "VASP supplied the band edges' small steps from the k-mesh to the true extrema, and the spin–orbit shift", "SiGe is an ordered crystal, which stands for the alloy with equal parts", "the k-mesh is shifted to leave out the zone's centre, so states at a band's very edge aren't sampled; a negative barrier means that the Fermi level lies in the band, and its size is rough"], "caution": "Some of these results are doubtful; see the notes after them.", "electron_barrier_eV": 0.79, "hole_barrier_eV": 0.24, "hse06_band_gap_eV": 1.03, "interface_energy_J_per_m2": 0.56, "values_are": "means over the cells", "cells_without_a_result": 0, "barrier_standard_error_eV": 0.07, "barrier_standard_error_is": "from the 0.14 eV by which such a contact's cells usually scatter", "chemical_potentials_against_the_elements_eV": {"Si": 0.01, "Ge": 0.01, "Au": 0.0}, "cells": [{"contact_face": "(111)", "contact_strains_percent": [3.5, -4.9], "area_angstrom2": 87.0, "formula": "Au68Ge52Si52", "electron_barrier_eV": 0.77, "hole_barrier_eV": 0.27, "interface_energy_J_per_m2": 0.53, "k_mesh": [6, 2, 1], "largest_force_eV_per_angstrom": 0.026, "relaxation_settled": true, "thickest_mixed_layer_angstrom": 0.0, "contact_atoms": 68, "contact_atoms_over_3.6_angstrom_from_the_semiconductors": 48, "structure_from_the_learned_potential": {"lattice_angstrom": [[0.0, 5.545, 0.0], [-15.682, 0.0, 0.0], [2.834, 2.404, 40.014]], "species": ["Au", "Au", "Au", "Au", "Au", "Au", "Au", "Au", "Au", "Au", "Au", "Au", "Au", "Au", "Au", "Au", "Au", "Au", "Au", "Au", "Au", "Au", "Si", "Si", "Si", "Si", "Ge", "Ge", "Ge", "Ge", "Ge", "Ge", "Ge", "Si", "Si", "Ge", "Si", "Si", "Si", "Si", "Si", "Si", "Ge", "Ge", "Ge", "Ge", "Si", "Si", "Si", "Si", "Ge", "Ge", "Ge", "Ge", "Si", "Si", "Si", "Si", "Ge", "Ge", "Ge", "Ge", "Si", "Si", "Si", "Si", "Ge", "Ge", "Ge", "Ge", "Si", "Si", "Si", "Si", "Ge", "Ge", "Ge", "Ge", "Si", "Si", "Si", "Si", "Ge", "Ge", "Ge", "Ge", "Si", "Si", "Si", "Si", "Ge", "Ge", "Ge", "Ge", "Si", "Si", "Si", "Si", "Ge", "Ge", "Ge", "Ge", "Ge", "Ge", "Ge", "Si", "Ge", "Si", "Si", "Si", "Si", "Ge", "Si", "Si", "Ge", "Si", "Ge", "Ge", "Ge", "Ge", "Ge", "Si", "Si", "Ge", "Si", "Si", "Au", "Au", "Au", "Au", "Au", "Au", "Au", "Au", "Au", "Au", "Au", "Au", "Au", "Au", "Au", "Au", "Au", "Au", "Au", "Au", "Au", "Au", "Au", "Au", "Au", "Au", "Au", "Au", "Au", "Au", "Au", "Au", "Au", "Au", "Au", "Au", "Au", "Au", "Au", "Au", "Au", "Au", "Au", "Au", "Au", "Au"], "cartesian_positions_angstrom": [[-4.006, 4.643, -16.454], [-9.19, 4.709, -16.39], [-14.48, 4.558, -16.353], [-6.608, 0.561, -16.367], [-1.399, 0.436, -16.347], [-14.518, 1.795, -16.344], [-9.17, 1.946, -16.351], [-11.84, 3.229, -16.302], [-4.001, 1.875, -16.343], [-1.38, 3.215, -16.33], [-6.614, 3.328, -16.275], [-11.833, 0.484, -16.183], [-2.238, 1.755, -13.977], [-2.515, 4.57, -13.966], [-5.636, 1.707, -13.955], [-10.368, 4.28, -13.931], [-13.101, 4.455, -13.922], [-5.275, 4.519, -13.941], [-13.23, 1.646, -13.884], [-7.857, 5.449, -13.854], [-15.619, 5.584, -13.83], [-10.235, 1.469, -13.812], [-1.954, 2.748, -11.854], [-5.861, 2.733, -11.84], [-13.715, 2.72, -11.828], [-9.804, 2.697, -11.823], [0.014, 4.14, -11.79], [-7.841, 4.1, -11.76], [-3.907, 4.137, -11.69], [-11.756, 4.097, -11.621], [-1.933, 1.393, -9.844], [-5.89, 1.383, -9.836], [-13.74, 1.381, -9.818], [0.003, 5.523, -9.826], [-7.835, 5.519, -9.822], [-9.776, 1.375, -9.806], [-3.911, 5.595, -9.817], [-11.758, 5.593, -9.786], [-1.955, 2.766, -7.868], [-5.877, 2.765, -7.866], [-13.725, 2.769, -7.857], [-9.792, 2.771, -7.852], [-3.913, 4.164, -7.871], [-11.758, 4.159, -7.85], [0.001, 4.16, -7.844], [-7.831, 4.158, -7.84], [-11.761, -0.003, -5.884], [-7.836, 0.003, -5.882], [-3.918, -0.008, -5.892], [-0.001, 0.002, -5.883], [-13.719, 1.388, -5.886], [-9.799, 1.387, -5.885], [-5.872, 1.39, -5.89], [-1.961, 1.39, -5.891], [-9.802, 2.772, -3.921], [-5.881, 2.772, -3.921], [-1.96, 2.772, -3.921], [-13.722, 2.772, -3.921], [-11.762, 4.158, -3.921], [-7.841, 4.158, -3.921], [-3.921, 4.158, -3.921], [0.0, 4.158, -3.921], [-7.841, 0.0, -1.96], [-3.921, 0.0, -1.96], [0.0, 0.0, -1.96], [-11.762, 0.0, -1.96], [-9.802, 1.386, -1.96], [-5.881, 1.386, -1.96], [-1.96, 1.386, -1.96], [-13.722, 1.386, -1.96], [-5.881, 2.772, 0.0], [-1.96, 2.772, 0.0], [-13.722, 2.772, 0.0], [-9.802, 2.772, 0.0], [-7.841, 4.158, 0.0], [-3.921, 4.158, 0.0], [0.0, 4.158, 0.0], [-11.762, 4.158, 0.0], [-3.921, 0.0, 1.96], [0.0, 0.0, 1.96], [-11.762, 0.0, 1.96], [-7.841, 0.0, 1.96], [-5.881, 1.386, 1.96], [-1.96, 1.386, 1.96], [-13.722, 1.386, 1.96], [-9.802, 1.386, 1.96], [-1.96, 2.772, 3.921], [-13.722, 2.772, 3.921], [-9.802, 2.772, 3.921], [-5.881, 2.772, 3.921], [-3.921, 4.158, 3.921], [0.0, 4.158, 3.921], [-11.762, 4.158, 3.921], [-7.841, 4.158, 3.921], [-0.0, -0.006, 5.893], [-11.771, -0.008, 5.895], [-7.85, 0.002, 5.878], [-3.915, -0.001, 5.876], [-1.953, 1.388, 5.893], [-13.726, 1.393, 5.898], [-9.811, 1.386, 5.885], [-5.881, 1.38, 5.875], [-3.907, 4.143, 7.822], [-7.85, 4.153, 7.831], [-11.771, 4.154, 7.87], [-5.888, 2.776, 7.826], [-0.011, 4.173, 7.876], [-9.807, 2.758, 7.86], [-13.74, 2.77, 7.881], [-1.952, 2.754, 7.879], [-3.919, 5.554, 9.758], [-5.886, 1.361, 9.754], [-7.825, 5.513, 9.809], [-11.776, 5.576, 9.818], [-9.788, 1.352, 9.814], [-0.022, 5.543, 9.869], [-13.746, 1.388, 9.854], [-1.976, 1.411, 9.885], [-11.757, 4.111, 11.691], [-4.02, 4.198, 11.714], [-7.823, 4.045, 11.718], [-5.817, 2.61, 11.806], [-9.814, 2.702, 11.806], [-15.678, 4.134, 11.819], [-13.718, 2.725, 11.871], [-2.005, 2.812, 11.898], [-4.93, 0.649, 13.181], [-10.213, 4.465, 13.884], [-7.523, 5.315, 13.865], [-0.024, 5.487, 13.901], [-9.895, 1.629, 13.912], [-13.34, 1.625, 13.93], [-2.341, 1.623, 13.929], [-13.037, 4.446, 13.985], [-2.807, 4.403, 14.005], [-6.817, 2.556, 14.041], [-8.812, 2.943, 16.26], [-11.481, 1.527, 16.304], [-6.228, 4.243, 16.315], [-1.039, 4.246, 16.289], [-3.651, 0.162, 16.301], [-3.661, 2.907, 16.298], [-8.889, 0.168, 16.321], [-14.105, 2.947, 16.333], [-0.957, 1.49, 16.326], [-14.07, 0.163, 16.335], [-11.459, 4.282, 16.418], [-6.237, 1.438, 16.439], [-7.193, 2.878, 18.826], [-7.178, 0.098, 18.817], [-9.766, 4.264, 18.799], [-12.38, 2.887, 18.815], [-9.777, 1.494, 18.779], [-12.387, 0.118, 18.817], [-15.009, 4.283, 18.755], [-1.928, 2.89, 18.75], [-14.986, 1.509, 18.764], [-1.939, 0.115, 18.782], [-4.565, 4.273, 18.761], [-4.535, 1.499, 18.767], [-8.09, 4.262, 21.275], [-8.091, 1.493, 21.27], [-10.682, 0.082, 21.249], [-13.307, 4.256, 21.234], [-10.663, 2.854, 21.24], [-13.294, 1.485, 21.236], [-0.227, 0.112, 21.18], [-2.846, 4.287, 21.203], [-0.226, 2.889, 21.181], [-2.856, 1.516, 21.187], [-5.447, 0.124, 21.224], [-5.458, 2.896, 21.196]]}, "structure_relaxed_in_r2scan": {"lattice_angstrom": [[0.0, 5.545, 0.0], [-15.682, 0.0, 0.0], [2.807, 2.441, 39.704]], "species": ["Au", "Au", "Au", "Au", "Au", "Au", "Au", "Au", "Au", "Au", "Au", "Au", "Au", "Au", "Au", "Au", "Au", "Au", "Au", "Au", "Au", "Au", "Si", "Si", "Si", "Si", "Ge", "Ge", "Ge", "Ge", "Ge", "Ge", "Ge", "Si", "Si", "Ge", "Si", "Si", "Si", "Si", "Si", "Si", "Ge", "Ge", "Ge", "Ge", "Si", "Si", "Si", "Si", "Ge", "Ge", "Ge", "Ge", "Si", "Si", "Si", "Si", "Ge", "Ge", "Ge", "Ge", "Si", "Si", "Si", "Si", "Ge", "Ge", "Ge", "Ge", "Si", "Si", "Si", "Si", "Ge", "Ge", "Ge", "Ge", "Si", "Si", "Si", "Si", "Ge", "Ge", "Ge", "Ge", "Si", "Si", "Si", "Si", "Ge", "Ge", "Ge", "Ge", "Si", "Si", "Si", "Si", "Ge", "Ge", "Ge", "Ge", "Ge", "Ge", "Ge", "Si", "Ge", "Si", "Si", "Si", "Si", "Ge", "Si", "Si", "Ge", "Si", "Ge", "Ge", "Ge", "Ge", "Ge", "Si", "Si", "Ge", "Si", "Si", "Au", "Au", "Au", "Au", "Au", "Au", "Au", "Au", "Au", "Au", "Au", "Au", "Au", "Au", "Au", "Au", "Au", "Au", "Au", "Au", "Au", "Au", "Au", "Au", "Au", "Au", "Au", "Au", "Au", "Au", "Au", "Au", "Au", "Au", "Au", "Au", "Au", "Au", "Au", "Au", "Au", "Au", "Au", "Au", "Au", "Au"], "cartesian_positions_angstrom": [[-3.975, 4.624, -16.349], [-9.135, 4.666, -16.3], [-14.468, 4.505, -16.27], [-6.552, 0.5, -16.295], [-1.404, 0.406, -16.281], [-14.507, 1.744, -16.26], [-9.116, 1.899, -16.243], [-11.812, 3.136, -16.14], [-3.98, 1.857, -16.277], [-1.364, 3.185, -16.217], [-6.559, 3.273, -16.191], [-11.801, 0.382, -16.062], [-2.282, 1.692, -13.92], [-2.495, 4.517, -13.895], [-5.597, 1.671, -13.903], [-10.353, 4.265, -13.844], [-13.128, 4.407, -13.828], [-5.314, 4.494, -13.867], [-13.201, 1.58, -13.808], [-7.873, 5.492, -13.815], [-15.624, 5.588, -13.813], [-10.296, 1.442, -13.757], [-1.975, 2.762, -11.849], [-5.868, 2.753, -11.837], [-13.724, 2.733, -11.813], [-9.816, 2.703, -11.809], [0.002, 4.127, -11.777], [-7.857, 4.093, -11.748], [-3.918, 4.136, -11.656], [-11.765, 4.078, -11.568], [-1.938, 1.405, -9.84], [-5.905, 1.397, -9.834], [-13.752, 1.388, -9.808], [-0.007, 5.529, -9.829], [-7.843, 5.523, -9.824], [-9.782, 1.381, -9.793], [-3.92, 5.616, -9.809], [-11.767, 5.609, -9.776], [-1.959, 2.778, -7.869], [-5.885, 2.778, -7.868], [-13.734, 2.78, -7.855], [-9.797, 2.785, -7.85], [-3.922, 4.169, -7.874], [-11.768, 4.164, -7.85], [-0.007, 4.166, -7.848], [-7.838, 4.166, -7.842], [-11.765, 0.001, -5.883], [-7.839, 0.008, -5.883], [-3.922, -0.004, -5.893], [-0.005, 0.006, -5.885], [-13.725, 1.392, -5.887], [-9.804, 1.391, -5.886], [-5.877, 1.395, -5.892], [-1.967, 1.395, -5.893], [-9.802, 2.772, -3.921], [-5.881, 2.772, -3.921], [-1.96, 2.772, -3.921], [-13.722, 2.772, -3.921], [-11.762, 4.158, -3.921], [-7.841, 4.158, -3.921], [-3.921, 4.158, -3.921], [0.0, 4.158, -3.921], [-7.841, 0.0, -1.96], [-3.921, 0.0, -1.96], [0.0, 0.0, -1.96], [-11.762, 0.0, -1.96], [-9.802, 1.386, -1.96], [-5.881, 1.386, -1.96], [-1.96, 1.386, -1.96], [-13.722, 1.386, -1.96], [-5.881, 2.772, 0.0], [-1.96, 2.772, 0.0], [-13.722, 2.772, 0.0], [-9.802, 2.772, 0.0], [-7.841, 4.158, 0.0], [-3.921, 4.158, 0.0], [0.0, 4.158, 0.0], [-11.762, 4.158, 0.0], [-3.921, 0.0, 1.96], [0.0, 0.0, 1.96], [-11.762, 0.0, 1.96], [-7.841, 0.0, 1.96], [-5.881, 1.386, 1.96], [-1.96, 1.386, 1.96], [-13.722, 1.386, 1.96], [-9.802, 1.386, 1.96], [-1.96, 2.772, 3.921], [-13.722, 2.772, 3.921], [-9.802, 2.772, 3.921], [-5.881, 2.772, 3.921], [-3.921, 4.158, 3.921], [0.0, 4.158, 3.921], [-11.762, 4.158, 3.921], [-7.841, 4.158, 3.921], [0.002, -0.007, 5.902], [-11.768, -0.005, 5.899], [-7.846, 0.006, 5.882], [-3.91, -0.002, 5.884], [-1.95, 1.391, 5.9], [-13.726, 1.397, 5.906], [-9.81, 1.392, 5.892], [-5.877, 1.386, 5.883], [-3.9, 4.147, 7.838], [-7.843, 4.161, 7.841], [-11.767, 4.161, 7.881], [-5.88, 2.786, 7.837], [-0.006, 4.173, 7.893], [-9.799, 2.774, 7.868], [-13.734, 2.775, 7.894], [-1.948, 2.757, 7.892], [-3.918, 5.556, 9.771], [-5.873, 1.375, 9.769], [-7.819, 5.54, 9.806], [-11.764, 5.591, 9.827], [-9.784, 1.375, 9.827], [-0.009, 5.541, 9.889], [-13.74, 1.397, 9.872], [-1.969, 1.404, 9.898], [-11.741, 4.109, 11.683], [-4.019, 4.215, 11.737], [-7.786, 4.036, 11.684], [-5.8, 2.623, 11.813], [-9.791, 2.726, 11.826], [-15.672, 4.13, 11.842], [-13.699, 2.743, 11.896], [-2.017, 2.837, 11.882], [-4.937, 0.645, 13.21], [-10.204, 4.428, 13.855], [-7.54, 5.299, 13.836], [-0.031, 5.492, 13.92], [-9.859, 1.584, 13.887], [-13.32, 1.578, 13.912], [-2.359, 1.629, 13.897], [-13.068, 4.416, 13.95], [-2.73, 4.426, 13.991], [-6.831, 2.531, 14.029], [-8.848, 2.953, 16.209], [-11.483, 1.523, 16.262], [-6.273, 4.226, 16.282], [-1.04, 4.216, 16.266], [-3.683, 0.164, 16.257], [-3.689, 2.912, 16.219], [-8.913, 0.182, 16.285], [-14.116, 2.95, 16.258], [-0.969, 1.462, 16.298], [-14.055, 0.169, 16.308], [-11.472, 4.28, 16.365], [-6.26, 1.421, 16.43], [-7.217, 2.859, 18.735], [-7.204, 0.072, 18.754], [-9.775, 4.256, 18.702], [-12.381, 2.891, 18.717], [-9.794, 1.487, 18.7], [-12.384, 0.122, 18.722], [-15.012, 4.294, 18.644], [-1.953, 2.884, 18.642], [-14.982, 1.525, 18.656], [-1.947, 0.106, 18.657], [-4.584, 4.27, 18.65], [-4.538, 1.502, 18.675], [-8.082, 4.231, 21.157], [-8.096, 1.462, 21.139], [-10.67, 0.061, 21.11], [-13.315, 4.271, 21.07], [-10.652, 2.837, 21.114], [-13.297, 1.496, 21.071], [-0.221, 0.129, 21.02], [-2.842, 4.297, 21.024], [-0.23, 2.906, 21.008], [-2.844, 1.52, 21.022], [-5.438, 0.122, 21.066], [-5.456, 2.898, 21.037]]}}, {"contact_face": "(111)", "contact_strains_percent": [7.0, 0.3], "area_angstrom2": 87.0, "formula": "Au65Ge56Si56", "electron_barrier_eV": 0.84, "hole_barrier_eV": 0.2, "interface_energy_J_per_m2": 0.54, "k_mesh": [4, 2, 1], "largest_force_eV_per_angstrom": 0.056, "relaxation_settled": true, "thickest_mixed_layer_angstrom": 0.0, "contact_atoms": 65, "contact_atoms_over_3.6_angstrom_from_the_semiconductors": 44, "structure_from_the_learned_potential": {"lattice_angstrom": [[7.841, 0.0, 0.0], [0.0, 11.089, 0.0], [2.015, 3.5, 41.478]], "species": ["Au", "Au", "Au", "Au", "Au", "Au", "Au", "Au", "Au", "Au", "Au", "Au", "Au", "Au", "Au", "Au", "Au", "Au", "Au", "Au", "Au", "Si", "Si", "Ge", "Si", "Si", "Ge", "Ge", "Ge", "Ge", "Si", "Ge", "Si", "Si", "Ge", "Ge", "Si", "Si", "Si", "Si", "Ge", "Si", "Ge", "Ge", "Ge", "Si", "Si", "Si", "Si", "Ge", "Ge", "Ge", "Ge", "Si", "Si", "Si", "Si", "Ge", "Ge", "Ge", "Ge", "Si", "Si", "Si", "Si", "Ge", "Ge", "Ge", "Ge", "Si", "Si", "Si", "Si", "Ge", "Ge", "Ge", "Ge", "Si", "Si", "Si", "Si", "Ge", "Ge", "Ge", "Ge", "Si", "Si", "Si", "Si", "Ge", "Ge", "Ge", "Ge", "Si", "Si", "Si", "Si", "Ge", "Ge", "Ge", "Ge", "Ge", "Ge", "Ge", "Ge", "Si", "Si", "Si", "Si", "Si", "Ge", "Si", "Ge", "Si", "Ge", "Si", "Ge", "Si", "Ge", "Si", "Ge", "Ge", "Si", "Si", "Ge", "Ge", "Ge", "Ge", "Si", "Si", "Si", "Ge", "Si", "Au", "Au", "Au", "Au", "Au", "Au", "Au", "Au", "Au", "Au", "Au", "Au", "Au", "Au", "Au", "Au", "Au", "Au", "Au", "Au", "Au", "Au", "Au", "Au", "Au", "Au", "Au", "Au", "Au", "Au", "Au", "Au", "Au", "Au", "Au", "Au", "Au", "Au", "Au", "Au", "Au", "Au", "Au", "Au"], "cartesian_positions_angstrom": [[3.15, 1.112, -16.349], [7.462, 8.143, -16.31], [1.732, 6.135, -16.312], [6.646, 5.33, -16.293], [3.834, 4.133, -16.298], [5.998, 2.141, -16.288], [0.891, 3.185, -16.3], [4.442, 7.262, -16.195], [2.449, 9.311, -16.183], [0.325, 0.218, -16.183], [5.305, 10.218, -16.148], [2.634, 2.719, -14.168], [7.185, 9.702, -14.092], [5.671, 3.975, -14.082], [1.582, 7.693, -14.026], [0.517, 5.025, -13.991], [3.58, 10.867, -13.957], [6.065, 6.972, -13.887], [3.432, 5.657, -13.796], [6.003, 1.152, -13.625], [0.964, 0.719, -13.213], [5.939, 8.334, -11.936], [1.846, 2.607, -11.82], [3.846, 4.081, -11.811], [5.864, 2.713, -11.812], [2.015, 8.342, -11.794], [3.974, 9.708, -11.811], [7.825, 4.112, -11.74], [0.09, 9.749, -11.634], [5.891, 6.953, -9.914], [3.928, 5.54, -9.879], [1.971, 6.917, -9.854], [7.838, 5.558, -9.839], [3.935, 11.052, -9.82], [5.856, 1.392, -9.786], [1.994, 1.36, -9.767], [7.833, 11.142, -9.723], [5.874, 8.282, -7.886], [1.961, 8.295, -7.872], [1.984, 2.794, -7.85], [3.937, 4.195, -7.865], [5.88, 2.791, -7.842], [0.009, 4.172, -7.862], [3.926, 9.685, -7.847], [7.832, 9.681, -7.825], [0.002, -0.002, -5.879], [0.002, 5.543, -5.887], [3.922, -0.006, -5.889], [3.923, 5.55, -5.884], [5.885, 6.932, -5.893], [5.883, 1.39, -5.886], [1.962, 6.934, -5.888], [1.966, 1.393, -5.89], [1.96, 2.772, -3.921], [1.96, 8.317, -3.921], [5.881, 2.772, -3.921], [5.881, 8.317, -3.921], [0.0, 9.703, -3.921], [0.0, 4.158, -3.921], [3.921, 9.703, -3.921], [3.921, 4.158, -3.921], [3.921, 5.545, -1.96], [3.921, 0.0, -1.96], [0.0, 5.545, -1.96], [0.0, 0.0, -1.96], [1.96, 1.386, -1.96], [1.96, 6.931, -1.96], [5.881, 1.386, -1.96], [5.881, 6.931, -1.96], [5.881, 8.317, 0.0], [5.881, 2.772, 0.0], [1.96, 8.317, 0.0], [1.96, 2.772, 0.0], [3.921, 4.158, 0.0], [3.921, 9.703, 0.0], [0.0, 4.158, 0.0], [0.0, 9.703, 0.0], [0.0, 0.0, 1.96], [0.0, 5.545, 1.96], [3.921, 0.0, 1.96], [3.921, 5.545, 1.96], [5.881, 6.931, 1.96], [5.881, 1.386, 1.96], [1.96, 6.931, 1.96], [1.96, 1.386, 1.96], [1.96, 2.772, 3.921], [1.96, 8.317, 3.921], [5.881, 2.772, 3.921], [5.881, 8.317, 3.921], [0.0, 9.703, 3.921], [0.0, 4.158, 3.921], [3.921, 9.703, 3.921], [3.921, 4.158, 3.921], [3.915, 5.54, 5.89], [3.915, -0.005, 5.887], [-0.005, 5.538, 5.894], [-0.006, -0.004, 5.887], [1.956, 1.383, 5.885], [1.956, 6.928, 5.879], [5.876, 1.385, 5.889], [5.878, 6.927, 5.879], [3.913, 9.702, 7.856], [7.833, 9.7, 7.854], [3.91, 4.155, 7.858], [7.834, 4.15, 7.865], [5.871, 8.307, 7.842], [1.95, 8.306, 7.843], [1.951, 2.764, 7.851], [5.87, 2.771, 7.855], [3.92, 11.11, 9.812], [5.872, 6.9, 9.791], [7.824, 11.105, 9.81], [1.933, 6.902, 9.794], [3.904, 5.52, 9.841], [1.948, 1.4, 9.829], [7.82, 5.502, 9.858], [5.878, 1.415, 9.839], [1.926, 8.348, 11.703], [3.918, 9.671, 11.724], [5.879, 8.312, 11.725], [7.81, 9.717, 11.762], [3.908, 4.133, 11.818], [1.938, 2.777, 11.809], [5.865, 2.753, 11.857], [7.823, 4.164, 11.883], [1.998, 6.977, 13.646], [5.861, 6.927, 13.672], [1.939, 1.31, 13.695], [3.907, 5.541, 13.769], [3.818, 10.91, 13.784], [7.81, 11.026, 13.795], [5.792, 1.309, 13.803], [0.018, 5.545, 13.91], [2.869, 8.984, 15.144], [5.554, 8.535, 15.59], [0.244, 9.595, 15.714], [0.42, 4.052, 15.786], [5.384, 2.885, 15.806], [3.374, 4.82, 15.982], [2.437, 2.093, 16.019], [7.532, 1.181, 16.119], [1.221, 6.951, 16.137], [6.11, 5.819, 16.155], [4.456, 11.075, 16.181], [6.377, 10.617, 18.224], [1.418, 0.54, 18.272], [3.477, 9.557, 18.275], [5.692, 7.679, 18.3], [2.942, 6.64, 18.313], [2.124, 3.683, 18.312], [0.698, 8.674, 18.306], [4.98, 4.546, 18.35], [7.872, 5.684, 18.364], [7.181, 2.715, 18.349], [4.244, 1.672, 18.348], [3.122, 0.265, 20.583], [0.26, 10.367, 20.58], [5.27, 9.372, 20.585], [3.843, 3.296, 20.653], [1.012, 2.274, 20.638], [5.993, 1.274, 20.585], [4.572, 6.303, 20.618], [1.698, 5.32, 20.648], [6.72, 4.3, 20.639], [2.425, 8.325, 20.611], [7.406, 7.363, 20.64], [2.728, 1.966, 22.931], [7.693, 0.948, 22.94], [4.837, 11.065, 22.904], [3.393, 4.983, 22.911], [0.58, 3.94, 22.944], [5.594, 2.935, 22.919], [4.155, 8.008, 22.873], [1.264, 7.049, 22.912], [6.285, 5.99, 22.881], [1.996, 10.03, 22.862], [6.954, 9.067, 22.91]]}, "structure_relaxed_in_r2scan": {"lattice_angstrom": [[7.841, 0.0, 0.0], [0.0, 11.089, 0.0], [2.065, 3.538, 41.342]], "species": ["Au", "Au", "Au", "Au", "Au", "Au", "Au", "Au", "Au", "Au", "Au", "Au", "Au", "Au", "Au", "Au", "Au", "Au", "Au", "Au", "Au", "Si", "Si", "Ge", "Si", "Si", "Ge", "Ge", "Ge", "Ge", "Si", "Ge", "Si", "Si", "Ge", "Ge", "Si", "Si", "Si", "Si", "Ge", "Si", "Ge", "Ge", "Ge", "Si", "Si", "Si", "Si", "Ge", "Ge", "Ge", "Ge", "Si", "Si", "Si", "Si", "Ge", "Ge", "Ge", "Ge", "Si", "Si", "Si", "Si", "Ge", "Ge", "Ge", "Ge", "Si", "Si", "Si", "Si", "Ge", "Ge", "Ge", "Ge", "Si", "Si", "Si", "Si", "Ge", "Ge", "Ge", "Ge", "Si", "Si", "Si", "Si", "Ge", "Ge", "Ge", "Ge", "Si", "Si", "Si", "Si", "Ge", "Ge", "Ge", "Ge", "Ge", "Ge", "Ge", "Ge", "Si", "Si", "Si", "Si", "Si", "Ge", "Si", "Ge", "Si", "Ge", "Si", "Ge", "Si", "Ge", "Si", "Ge", "Ge", "Si", "Si", "Ge", "Ge", "Ge", "Ge", "Si", "Si", "Si", "Ge", "Si", "Au", "Au", "Au", "Au", "Au", "Au", "Au", "Au", "Au", "Au", "Au", "Au", "Au", "Au", "Au", "Au", "Au", "Au", "Au", "Au", "Au", "Au", "Au", "Au", "Au", "Au", "Au", "Au", "Au", "Au", "Au", "Au", "Au", "Au", "Au", "Au", "Au", "Au", "Au", "Au", "Au", "Au", "Au", "Au"], "cartesian_positions_angstrom": [[3.136, 1.103, -16.325], [7.468, 8.117, -16.264], [1.719, 6.102, -16.289], [6.595, 5.354, -16.264], [3.805, 4.128, -16.267], [5.962, 2.11, -16.252], [0.816, 3.195, -16.251], [4.394, 7.271, -16.146], [2.408, 9.339, -16.123], [0.318, 0.252, -16.151], [5.281, 10.149, -16.133], [2.598, 2.753, -14.162], [7.168, 9.748, -14.085], [5.614, 3.947, -14.08], [1.548, 7.668, -14.007], [0.454, 5.004, -13.986], [3.627, 10.888, -13.956], [6.064, 6.965, -13.856], [3.433, 5.661, -13.742], [6.057, 1.175, -13.579], [1.013, 0.712, -13.176], [5.947, 8.331, -11.908], [1.88, 2.622, -11.798], [3.849, 4.08, -11.754], [5.872, 2.753, -11.793], [2.033, 8.342, -11.799], [3.989, 9.712, -11.832], [7.846, 4.096, -11.723], [0.093, 9.73, -11.642], [5.901, 6.955, -9.893], [3.929, 5.564, -9.847], [1.971, 6.939, -9.848], [7.852, 5.564, -9.836], [3.946, 11.038, -9.825], [5.858, 1.382, -9.797], [2.005, 1.348, -9.764], [7.839, 11.135, -9.728], [5.882, 8.293, -7.876], [1.965, 8.31, -7.866], [1.986, 2.788, -7.85], [3.936, 4.184, -7.862], [5.885, 2.788, -7.853], [0.013, 4.163, -7.868], [3.931, 9.684, -7.848], [7.835, 9.684, -7.827], [0.003, 0.001, -5.881], [0.006, 5.54, -5.892], [3.927, -0.004, -5.892], [3.926, 5.55, -5.886], [5.888, 6.928, -5.892], [5.884, 1.39, -5.89], [1.963, 6.933, -5.891], [1.968, 1.39, -5.888], [1.96, 2.772, -3.921], [1.96, 8.317, -3.921], [5.881, 2.772, -3.921], [5.881, 8.317, -3.921], [0.0, 9.703, -3.921], [0.0, 4.158, -3.921], [3.921, 9.703, -3.921], [3.921, 4.158, -3.921], [3.921, 5.545, -1.96], [3.921, 0.0, -1.96], [0.0, 5.545, -1.96], [0.0, 0.0, -1.96], [1.96, 1.386, -1.96], [1.96, 6.931, -1.96], [5.881, 1.386, -1.96], [5.881, 6.931, -1.96], [5.881, 8.317, 0.0], [5.881, 2.772, 0.0], [1.96, 8.317, 0.0], [1.96, 2.772, 0.0], [3.921, 4.158, 0.0], [3.921, 9.703, 0.0], [0.0, 4.158, 0.0], [0.0, 9.703, 0.0], [0.0, 0.0, 1.96], [0.0, 5.545, 1.96], [3.921, 0.0, 1.96], [3.921, 5.545, 1.96], [5.881, 6.931, 1.96], [5.881, 1.386, 1.96], [1.96, 6.931, 1.96], [1.96, 1.386, 1.96], [1.96, 2.772, 3.921], [1.96, 8.317, 3.921], [5.881, 2.772, 3.921], [5.881, 8.317, 3.921], [0.0, 9.703, 3.921], [0.0, 4.158, 3.921], [3.921, 9.703, 3.921], [3.921, 4.158, 3.921], [3.913, 5.541, 5.894], [3.913, -0.005, 5.887], [-0.007, 5.54, 5.896], [-0.007, -0.004, 5.891], [1.954, 1.386, 5.891], [1.952, 6.93, 5.883], [5.873, 1.386, 5.893], [5.874, 6.93, 5.886], [3.907, 9.702, 7.855], [7.826, 9.703, 7.863], [3.905, 4.158, 7.868], [7.828, 4.152, 7.868], [5.868, 8.311, 7.853], [1.944, 8.311, 7.848], [1.947, 2.767, 7.862], [5.866, 2.773, 7.862], [3.911, 11.102, 9.813], [5.864, 6.906, 9.808], [7.815, 11.099, 9.828], [1.924, 6.906, 9.799], [3.895, 5.533, 9.846], [1.939, 1.386, 9.835], [7.813, 5.513, 9.855], [5.865, 1.403, 9.841], [1.91, 8.349, 11.706], [3.907, 9.67, 11.73], [5.869, 8.309, 11.748], [7.795, 9.716, 11.789], [3.887, 4.14, 11.821], [1.928, 2.773, 11.807], [5.845, 2.763, 11.84], [7.811, 4.156, 11.868], [1.958, 6.966, 13.648], [5.846, 6.91, 13.7], [1.922, 1.316, 13.703], [3.879, 5.55, 13.765], [3.817, 10.946, 13.766], [7.79, 11.052, 13.811], [5.783, 1.308, 13.778], [0.004, 5.543, 13.869], [2.85, 8.979, 15.067], [5.511, 8.492, 15.628], [0.224, 9.596, 15.712], [0.406, 4.023, 15.725], [5.416, 2.869, 15.765], [3.414, 4.83, 15.986], [2.453, 2.11, 16.012], [7.568, 1.17, 16.176], [1.226, 6.959, 16.16], [6.178, 5.831, 16.186], [4.378, 11.018, 16.189], [6.357, 10.595, 18.187], [1.475, 0.525, 18.277], [3.476, 9.512, 18.311], [5.699, 7.672, 18.329], [2.976, 6.62, 18.302], [2.142, 3.702, 18.316], [0.7, 8.691, 18.312], [5.006, 4.537, 18.349], [7.9, 5.68, 18.373], [7.206, 2.746, 18.351], [4.276, 1.694, 18.311], [3.157, 0.282, 20.548], [0.27, 10.382, 20.542], [5.279, 9.391, 20.569], [3.858, 3.302, 20.635], [1.044, 2.271, 20.6], [6.018, 1.271, 20.526], [4.583, 6.295, 20.593], [1.703, 5.338, 20.631], [6.735, 4.309, 20.627], [2.424, 8.3, 20.593], [7.41, 7.389, 20.614], [2.747, 1.988, 22.881], [7.722, 0.945, 22.877], [4.84, 11.107, 22.847], [3.398, 5.011, 22.849], [0.603, 3.936, 22.886], [5.626, 2.927, 22.848], [4.164, 8.001, 22.808], [1.25, 7.074, 22.861], [6.3, 6.004, 22.823], [2.026, 10.04, 22.781], [6.95, 9.11, 22.851]]}}, {"contact_face": "(311)", "contact_strains_percent": [5.9, -3.0], "area_angstrom2": 87.0, "formula": "Au57Ge50Si52", "electron_barrier_eV": 0.84, "hole_barrier_eV": 0.19, "interface_energy_J_per_m2": 0.63, "k_mesh": [4, 2, 1], "largest_force_eV_per_angstrom": 0.046, "relaxation_settled": true, "thickest_mixed_layer_angstrom": 4.1, "contact_atoms": 57, "contact_atoms_over_3.6_angstrom_from_the_semiconductors": 25, "structure_from_the_learned_potential": {"lattice_angstrom": [[3.921, 5.545, 0.0], [-11.762, 5.545, 0.0], [6.882, -1.224, 37.103]], "species": ["Au", "Au", "Au", "Au", "Au", "Au", "Au", "Au", "Au", "Au", "Au", "Au", "Si", "Au", "Au", "Si", "Si", "Si", "Ge", "Ge", "Si", "Ge", "Ge", "Ge", "Si", "Si", "Ge", "Ge", "Ge", "Si", "Si", "Si", "Si", "Si", "Si", "Ge", "Ge", "Ge", "Ge", "Si", "Si", "Si", "Si", "Ge", "Ge", "Ge", "Ge", "Si", "Si", "Si", "Si", "Ge", "Ge", "Ge", "Ge", "Si", "Si", "Si", "Si", "Ge", "Ge", "Ge", "Ge", "Si", "Si", "Si", "Si", "Ge", "Ge", "Ge", "Ge", "Si", "Si", "Si", "Si", "Ge", "Ge", "Ge", "Ge", "Si", "Si", "Si", "Si", "Ge", "Ge", "Ge", "Ge", "Si", "Si", "Si", "Si", "Ge", "Ge", "Ge", "Ge", "Ge", "Si", "Si", "Ge", "Si", "Ge", "Si", "Ge", "Si", "Ge", "Ge", "Ge", "Si", "Ge", "Si", "Si", "Au", "Au", "Ge", "Ge", "Au", "Au", "Au", "Au", "Au", "Si", "Si", "Au", "Au", "Au", "Au", "Au", "Au", "Au", "Au", "Si", "Au", "Au", "Au", "Au", "Au", "Au", "Au", "Au", "Au", "Au", "Au", "Au", "Au", "Au", "Au", "Au", "Au", "Au", "Au", "Au", "Au", "Au", "Au", "Au", "Au", "Au", "Au", "Au"], "cartesian_positions_angstrom": [[-3.728, 5.426, -15.553], [1.432, 5.526, -15.634], [-4.4, 8.287, -15.403], [-9.371, 8.526, -15.442], [-8.977, 5.708, -15.381], [-3.239, 2.72, -15.478], [-0.898, 1.962, -14.177], [-7.603, 10.466, -14.128], [-1.291, 4.723, -14.162], [-6.807, 4.722, -14.049], [-1.955, 7.45, -14.03], [-6.88, 7.638, -14.097], [-10.294, 7.047, -13.772], [-4.597, 6.291, -13.132], [0.618, 6.446, -13.096], [-1.999, 2.784, -11.986], [-5.797, 8.16, -11.866], [-1.913, 8.329, -11.806], [-7.82, 4.123, -11.793], [-7.793, 9.558, -11.826], [-9.836, 8.271, -11.791], [0.017, 4.234, -11.797], [-3.929, 4.271, -11.757], [-1.943, 1.426, -9.901], [-7.862, 11.051, -9.895], [-7.84, 5.551, -9.857], [-1.94, 6.946, -9.815], [-9.83, 6.901, -9.816], [-5.86, 6.911, -9.795], [0.011, 5.572, -9.8], [-3.886, 5.548, -9.743], [-1.933, 2.758, -7.877], [-9.812, 8.301, -7.855], [-1.951, 8.329, -7.859], [-5.893, 8.325, -7.86], [-7.86, 9.707, -7.882], [-7.842, 4.166, -7.875], [0.011, 4.168, -7.84], [-3.892, 4.146, -7.808], [-7.841, 5.54, -5.895], [-3.916, 5.55, -5.87], [-0.002, -0.01, -5.897], [0.004, 5.55, -5.878], [-5.882, 6.937, -5.89], [-1.958, 6.94, -5.89], [-9.801, 6.926, -5.884], [-1.95, 1.388, -5.894], [-5.881, 8.317, -3.921], [-5.881, 2.772, -3.921], [1.96, 2.772, -3.921], [-1.96, 2.772, -3.921], [-7.841, 4.158, -3.921], [-3.921, 4.158, -3.921], [-7.841, 9.703, -3.921], [0.0, 4.158, -3.921], [-7.841, 5.545, -1.96], [-3.921, 5.545, -1.96], [0.0, 0.0, -1.96], [0.0, 5.545, -1.96], [-5.881, 6.931, -1.96], [-1.96, 6.931, -1.96], [-9.802, 6.931, -1.96], [-1.96, 1.386, -1.96], [-5.881, 8.317, 0.0], [-5.881, 2.772, 0.0], [1.96, 2.772, 0.0], [-1.96, 2.772, 0.0], [-7.841, 4.158, 0.0], [-3.921, 4.158, 0.0], [-7.841, 9.703, 0.0], [0.0, 4.158, 0.0], [-7.841, 5.545, 1.96], [-3.921, 5.545, 1.96], [0.0, 0.0, 1.96], [0.0, 5.545, 1.96], [-5.881, 6.931, 1.96], [-1.96, 6.931, 1.96], [-9.802, 6.931, 1.96], [-1.96, 1.386, 1.96], [-5.881, 8.317, 3.921], [-5.881, 2.772, 3.921], [1.96, 2.772, 3.921], [-1.96, 2.772, 3.921], [-7.841, 4.158, 3.921], [-3.921, 4.158, 3.921], [-7.841, 9.703, 3.921], [0.0, 4.158, 3.921], [-7.851, 5.524, 5.911], [-3.933, 5.553, 5.901], [0.001, -0.02, 5.91], [0.005, 5.544, 5.87], [-5.898, 6.933, 5.891], [-1.96, 6.93, 5.866], [-9.8, 6.921, 5.892], [-1.956, 1.381, 5.869], [0.016, 4.125, 7.802], [-5.879, 2.786, 7.811], [-1.972, 2.808, 7.8], [-7.859, 9.702, 7.909], [-9.796, 8.284, 7.877], [-7.858, 4.14, 7.896], [-5.9, 8.289, 7.884], [-3.933, 4.191, 7.889], [0.004, 5.571, 9.694], [-1.948, 6.929, 9.725], [-1.987, 1.442, 9.755], [-5.9, 6.816, 9.802], [3.875, 5.562, 9.891], [-9.818, 6.896, 9.848], [-7.881, 5.438, 9.942], [-3.845, 5.474, 9.998], [-2.764, 3.382, 11.178], [-5.495, 2.823, 11.679], [0.611, 4.611, 11.817], [-6.091, 8.274, 11.84], [-7.998, 10.008, 11.995], [-9.934, 7.932, 12.098], [-7.904, 4.223, 12.056], [-4.149, 5.37, 12.464], [-2.013, 1.081, 12.73], [-8.86, 6.133, 13.347], [-2.951, 7.292, 13.412], [-1.087, 3.639, 13.422], [-6.437, 6.498, 13.743], [-0.698, 6.369, 14.012], [0.494, 1.002, 14.284], [-6.154, 9.454, 14.146], [-5.471, 3.734, 14.287], [-8.768, 8.478, 14.71], [1.853, 5.54, 15.341], [0.62, 3.406, 15.176], [-3.423, 5.508, 15.298], [-4.008, 8.291, 15.459], [-2.892, 2.724, 15.339], [-8.521, 5.676, 15.748], [-1.528, 7.522, 16.665], [-6.002, 4.849, 16.735], [-6.639, 7.608, 16.582], [-7.422, 10.295, 16.649], [-0.385, 1.938, 16.857], [-0.968, 4.735, 16.615], [-3.573, 3.973, 17.893], [-4.22, 6.76, 17.964], [-4.938, 9.51, 18.002], [-9.619, 6.722, 18.126], [1.56, 3.91, 17.86], [0.885, 6.69, 17.92], [-1.758, 5.941, 19.128], [-6.314, 3.172, 19.117], [-7.019, 5.972, 19.104], [-7.727, 8.672, 19.076], [-0.615, 0.328, 19.169], [-1.226, 3.168, 19.292], [-3.85, 2.39, 20.417], [-4.58, 5.149, 20.401], [-5.249, 7.871, 20.44], [-9.945, 5.094, 20.503], [1.163, 2.345, 20.574], [0.634, 5.101, 20.474]]}, "structure_relaxed_in_r2scan": {"lattice_angstrom": [[3.921, 5.545, 0.0], [-11.762, 5.545, 0.0], [6.75, -1.359, 36.944]], "species": ["Au", "Au", "Au", "Au", "Au", "Au", "Au", "Au", "Au", "Au", "Au", "Au", "Si", "Au", "Au", "Si", "Si", "Si", "Ge", "Ge", "Si", "Ge", "Ge", "Ge", "Si", "Si", "Ge", "Ge", "Ge", "Si", "Si", "Si", "Si", "Si", "Si", "Ge", "Ge", "Ge", "Ge", "Si", "Si", "Si", "Si", "Ge", "Ge", "Ge", "Ge", "Si", "Si", "Si", "Si", "Ge", "Ge", "Ge", "Ge", "Si", "Si", "Si", "Si", "Ge", "Ge", "Ge", "Ge", "Si", "Si", "Si", "Si", "Ge", "Ge", "Ge", "Ge", "Si", "Si", "Si", "Si", "Ge", "Ge", "Ge", "Ge", "Si", "Si", "Si", "Si", "Ge", "Ge", "Ge", "Ge", "Si", "Si", "Si", "Si", "Ge", "Ge", "Ge", "Ge", "Ge", "Si", "Si", "Ge", "Si", "Ge", "Si", "Ge", "Si", "Ge", "Ge", "Ge", "Si", "Ge", "Si", "Si", "Au", "Au", "Ge", "Ge", "Au", "Au", "Au", "Au", "Au", "Si", "Si", "Au", "Au", "Au", "Au", "Au", "Au", "Au", "Au", "Si", "Au", "Au", "Au", "Au", "Au", "Au", "Au", "Au", "Au", "Au", "Au", "Au", "Au", "Au", "Au", "Au", "Au", "Au", "Au", "Au", "Au", "Au", "Au", "Au", "Au", "Au", "Au", "Au"], "cartesian_positions_angstrom": [[-3.639, 5.439, -15.524], [1.476, 5.541, -15.621], [-4.354, 8.3, -15.338], [-9.293, 8.547, -15.401], [-8.905, 5.751, -15.303], [-3.236, 2.737, -15.408], [-0.893, 1.957, -14.156], [-7.589, 10.479, -14.072], [-1.176, 4.713, -14.136], [-6.783, 4.698, -13.959], [-1.975, 7.4, -13.912], [-6.833, 7.661, -14.082], [-10.286, 7.066, -13.752], [-4.615, 6.274, -13.097], [0.656, 6.46, -13.047], [-2.034, 2.779, -11.919], [-5.825, 8.184, -11.859], [-1.938, 8.336, -11.722], [-7.844, 4.11, -11.747], [-7.824, 9.557, -11.774], [-9.859, 8.28, -11.774], [-0.018, 4.209, -11.788], [-3.948, 4.264, -11.745], [-1.974, 1.398, -9.863], [-7.87, 11.059, -9.86], [-7.86, 5.574, -9.838], [-1.962, 6.909, -9.78], [-9.847, 6.916, -9.799], [-5.871, 6.909, -9.794], [-0.011, 5.541, -9.776], [-3.909, 5.528, -9.72], [-1.952, 2.754, -7.859], [-9.82, 8.302, -7.841], [-1.96, 8.322, -7.847], [-5.898, 8.33, -7.865], [-7.866, 9.702, -7.868], [-7.845, 4.165, -7.874], [-0.003, 4.151, -7.825], [-3.907, 4.138, -7.796], [-7.844, 5.541, -5.894], [-3.924, 5.546, -5.867], [-0.007, -0.01, -5.89], [-0.007, 5.546, -5.877], [-5.886, 6.939, -5.894], [-1.967, 6.937, -5.883], [-9.805, 6.924, -5.88], [-1.958, 1.382, -5.887], [-5.881, 8.317, -3.921], [-5.881, 2.772, -3.921], [1.96, 2.772, -3.921], [-1.96, 2.772, -3.921], [-7.841, 4.158, -3.921], [-3.921, 4.158, -3.921], [-7.841, 9.703, -3.921], [0.0, 4.158, -3.921], [-7.841, 5.545, -1.96], [-3.921, 5.545, -1.96], [0.0, 0.0, -1.96], [0.0, 5.545, -1.96], [-5.881, 6.931, -1.96], [-1.96, 6.931, -1.96], [-9.802, 6.931, -1.96], [-1.96, 1.386, -1.96], [-5.881, 8.317, 0.0], [-5.881, 2.772, 0.0], [1.96, 2.772, 0.0], [-1.96, 2.772, 0.0], [-7.841, 4.158, 0.0], [-3.921, 4.158, 0.0], [-7.841, 9.703, 0.0], [0.0, 4.158, 0.0], [-7.841, 5.545, 1.96], [-3.921, 5.545, 1.96], [0.0, 0.0, 1.96], [0.0, 5.545, 1.96], [-5.881, 6.931, 1.96], [-1.96, 6.931, 1.96], [-9.802, 6.931, 1.96], [-1.96, 1.386, 1.96], [-5.881, 8.317, 3.921], [-5.881, 2.772, 3.921], [1.96, 2.772, 3.921], [-1.96, 2.772, 3.921], [-7.841, 4.158, 3.921], [-3.921, 4.158, 3.921], [-7.841, 9.703, 3.921], [0.0, 4.158, 3.921], [-7.842, 5.523, 5.912], [-3.92, 5.557, 5.901], [0.004, -0.012, 5.906], [0.014, 5.541, 5.874], [-5.888, 6.93, 5.886], [-1.946, 6.932, 5.872], [-9.79, 6.92, 5.898], [-1.952, 1.387, 5.876], [0.031, 4.131, 7.809], [-5.855, 2.786, 7.82], [-1.952, 2.81, 7.807], [-7.841, 9.692, 7.887], [-9.781, 8.291, 7.875], [-7.833, 4.133, 7.894], [-5.879, 8.289, 7.867], [-3.916, 4.207, 7.896], [0.03, 5.571, 9.707], [-1.916, 6.935, 9.75], [-1.948, 1.437, 9.778], [-5.882, 6.83, 9.805], [3.91, 5.556, 9.855], [-9.786, 6.861, 9.822], [-7.853, 5.435, 9.938], [-3.824, 5.512, 10.008], [-2.701, 3.453, 11.129], [-5.347, 2.9, 11.635], [0.582, 4.565, 11.812], [-6.094, 8.256, 11.871], [-7.993, 10.032, 11.97], [-9.909, 7.922, 12.077], [-7.863, 4.159, 12.035], [-4.156, 5.404, 12.461], [-2.076, 1.076, 12.639], [-8.817, 6.137, 13.27], [-3.029, 7.426, 13.205], [-1.086, 3.62, 13.449], [-6.445, 6.501, 13.751], [-0.821, 6.396, 13.861], [0.389, 1.125, 14.196], [-6.181, 9.661, 14.112], [-5.509, 3.759, 14.271], [-8.733, 8.498, 14.675], [1.87, 5.572, 15.232], [0.673, 3.439, 15.18], [-3.439, 5.532, 15.248], [-4.025, 8.34, 15.361], [-2.954, 2.72, 15.287], [-8.54, 5.759, 15.773], [-1.54, 7.523, 16.566], [-5.985, 4.9, 16.708], [-6.579, 7.648, 16.498], [-7.439, 10.34, 16.613], [-0.43, 1.964, 16.827], [-0.987, 4.746, 16.533], [-3.56, 3.979, 17.829], [-4.173, 6.774, 17.881], [-4.945, 9.503, 17.962], [-9.711, 6.696, 18.127], [1.585, 3.878, 17.686], [0.869, 6.68, 17.809], [-1.73, 5.909, 19.025], [-6.3, 3.157, 19.01], [-7.082, 5.933, 19.053], [-7.748, 8.609, 18.948], [-0.68, 0.272, 19.095], [-1.246, 3.131, 19.265], [-3.879, 2.343, 20.31], [-4.608, 5.087, 20.289], [-5.291, 7.779, 20.326], [-10.044, 5.02, 20.442], [1.075, 2.284, 20.56], [0.62, 5.044, 20.324]]}}, {"contact_face": "(100)", "contact_strains_percent": [0.8, -4.9], "area_angstrom2": 65.2, "formula": "Au55Ge39Si40", "electron_barrier_eV": 0.72, "hole_barrier_eV": 0.32, "interface_energy_J_per_m2": 0.55, "k_mesh": [6, 2, 1], "largest_force_eV_per_angstrom": 0.056, "relaxation_settled": true, "thickest_mixed_layer_angstrom": 0.0, "contact_atoms": 55, "contact_atoms_over_3.6_angstrom_from_the_semiconductors": 39, "structure_from_the_learned_potential": {"lattice_angstrom": [[0.0, 5.545, 0.0], [-11.762, 0.0, 0.0], [3.939, -2.248, 41.085]], "species": ["Au", "Au", "Au", "Au", "Au", "Au", "Au", "Au", "Au", "Au", "Au", "Au", "Au", "Au", "Au", "Au", "Si", "Si", "Si", "Ge", "Ge", "Ge", "Ge", "Ge", "Ge", "Si", "Si", "Si", "Si", "Si", "Si", "Ge", "Ge", "Ge", "Si", "Si", "Si", "Ge", "Ge", "Ge", "Si", "Si", "Si", "Ge", "Ge", "Ge", "Si", "Si", "Si", "Ge", "Ge", "Ge", "Si", "Si", "Si", "Ge", "Ge", "Ge", "Si", "Si", "Si", "Ge", "Ge", "Ge", "Si", "Si", "Si", "Ge", "Ge", "Ge", "Si", "Si", "Si", "Ge", "Ge", "Ge", "Ge", "Ge", "Ge", "Si", "Si", "Si", "Si", "Si", "Ge", "Ge", "Si", "Ge", "Ge", "Ge", "Si", "Si", "Ge", "Si", "Si", "Au", "Au", "Au", "Au", "Au", "Au", "Au", "Au", "Au", "Au", "Au", "Au", "Au", "Au", "Au", "Au", "Au", "Au", "Au", "Au", "Au", "Au", "Au", "Au", "Au", "Au", "Au", "Au", "Au", "Au", "Au", "Au", "Au", "Au", "Au", "Au", "Au", "Au", "Au"], "cartesian_positions_angstrom": [[-0.981, 0.583, -16.18], [-9.798, 3.402, -16.201], [-6.852, 0.594, -16.177], [-9.797, 0.615, -16.191], [-3.916, 3.308, -16.158], [-6.865, 3.36, -16.147], [-0.968, 3.349, -16.149], [-3.915, 0.558, -16.098], [-8.286, 4.919, -14.033], [-11.306, 4.915, -14.034], [-5.468, 1.788, -13.948], [-2.471, 4.62, -13.946], [-2.358, 1.783, -13.948], [-5.362, 4.624, -13.946], [-8.387, 2.074, -13.932], [-11.208, 2.07, -13.932], [-9.794, 2.663, -11.867], [-5.853, 2.774, -11.823], [-1.972, 2.773, -11.824], [-7.847, 4.11, -11.722], [-11.739, 4.11, -11.722], [-3.912, 4.202, -11.697], [-9.794, 1.356, -9.849], [-5.883, 1.399, -9.832], [-1.944, 1.4, -9.832], [-7.835, 5.549, -9.809], [-11.755, 5.549, -9.81], [-3.914, 5.607, -9.789], [-9.797, 2.766, -7.887], [-5.88, 2.776, -7.86], [-1.953, 2.777, -7.86], [-3.915, 4.168, -7.855], [-11.754, 4.162, -7.847], [-7.836, 4.162, -7.846], [0.005, 0.003, -5.884], [-7.842, 0.003, -5.884], [-3.918, 0.001, -5.885], [-1.957, 1.391, -5.891], [-9.798, 1.397, -5.898], [-5.877, 1.39, -5.89], [-9.802, 2.772, -3.921], [-5.881, 2.772, -3.921], [-1.96, 2.772, -3.921], [0.0, 4.158, -3.921], [-7.841, 4.158, -3.921], [-3.921, 4.158, -3.921], [-7.841, 0.0, -1.96], [-3.921, 0.0, -1.96], [0.0, 0.0, -1.96], [-9.802, 1.386, -1.96], [-5.881, 1.386, -1.96], [-1.96, 1.386, -1.96], [-5.881, 2.772, 0.0], [-1.96, 2.772, 0.0], [-9.802, 2.772, 0.0], [-7.841, 4.158, 0.0], [-3.921, 4.158, 0.0], [0.0, 4.158, 0.0], [-3.921, 0.0, 1.96], [0.0, 0.0, 1.96], [-7.841, 0.0, 1.96], [-5.881, 1.386, 1.96], [-1.96, 1.386, 1.96], [-9.802, 1.386, 1.96], [-1.96, 2.772, 3.921], [-9.802, 2.772, 3.921], [-5.881, 2.772, 3.921], [-3.921, 4.158, 3.921], [0.0, 4.158, 3.921], [-7.841, 4.158, 3.921], [-0.003, -0.007, 5.891], [-7.849, -0.004, 5.891], [-3.924, -0.0, 5.881], [-1.959, 1.387, 5.89], [-9.807, 1.388, 5.891], [-5.886, 1.382, 5.88], [-3.931, 4.152, 7.838], [-11.763, 4.163, 7.869], [-7.848, 4.158, 7.862], [-5.894, 2.761, 7.846], [-1.968, 2.772, 7.86], [-9.802, 2.767, 7.866], [-3.933, 5.543, 9.795], [-11.766, 0.055, 9.808], [-5.905, 1.359, 9.798], [-1.978, 1.389, 9.828], [-7.858, 5.512, 9.855], [-9.79, 1.393, 9.841], [-11.766, 4.182, 11.711], [-3.926, 4.105, 11.716], [-5.914, 2.735, 11.774], [-1.93, 2.752, 11.819], [-7.866, 4.135, 11.843], [-9.836, 2.738, 11.849], [-5.829, 1.18, 13.542], [-3.803, 5.525, 13.775], [-1.459, 1.758, 13.929], [-10.285, 4.468, 13.994], [-10.224, 1.663, 13.925], [-7.709, 5.404, 13.994], [-1.258, 4.562, 14.084], [-4.234, 2.821, 14.422], [-6.071, 1.278, 16.045], [-8.759, 3.748, 16.222], [0.01, 0.854, 16.221], [-2.899, 1.171, 16.363], [-8.881, 0.991, 16.328], [-11.655, 3.604, 16.384], [-5.91, 4.046, 16.306], [-2.789, 3.988, 16.42], [-1.419, 5.264, 18.53], [-10.275, 5.174, 18.501], [-7.322, 5.296, 18.431], [-4.412, 5.35, 18.435], [-1.436, 2.477, 18.526], [-10.242, 2.398, 18.493], [-7.329, 2.516, 18.426], [-4.421, 2.564, 18.418], [-11.73, 3.845, 20.652], [-8.787, 3.863, 20.624], [-5.857, 3.926, 20.585], [-2.927, 3.904, 20.633], [-11.737, 1.075, 20.66], [-8.787, 1.087, 20.607], [-5.862, 1.155, 20.588], [-2.937, 1.132, 20.613], [-10.27, 2.467, 22.789], [-7.332, 2.511, 22.745], [-4.387, 2.527, 22.748], [-1.446, 2.483, 22.792], [-10.266, 5.24, 22.787], [-7.326, 5.285, 22.756], [-4.392, 5.301, 22.758], [-1.451, 5.256, 22.789]]}, "structure_relaxed_in_r2scan": {"lattice_angstrom": [[0.0, 5.545, 0.0], [-11.762, 0.0, 0.0], [3.951, -2.21, 40.849]], "species": ["Au", "Au", "Au", "Au", "Au", "Au", "Au", "Au", "Au", "Au", "Au", "Au", "Au", "Au", "Au", "Au", "Si", "Si", "Si", "Ge", "Ge", "Ge", "Ge", "Ge", "Ge", "Si", "Si", "Si", "Si", "Si", "Si", "Ge", "Ge", "Ge", "Si", "Si", "Si", "Ge", "Ge", "Ge", "Si", "Si", "Si", "Ge", "Ge", "Ge", "Si", "Si", "Si", "Ge", "Ge", "Ge", "Si", "Si", "Si", "Ge", "Ge", "Ge", "Si", "Si", "Si", "Ge", "Ge", "Ge", "Si", "Si", "Si", "Ge", "Ge", "Ge", "Si", "Si", "Si", "Ge", "Ge", "Ge", "Ge", "Ge", "Ge", "Si", "Si", "Si", "Si", "Si", "Ge", "Ge", "Si", "Ge", "Ge", "Ge", "Si", "Si", "Ge", "Si", "Si", "Au", "Au", "Au", "Au", "Au", "Au", "Au", "Au", "Au", "Au", "Au", "Au", "Au", "Au", "Au", "Au", "Au", "Au", "Au", "Au", "Au", "Au", "Au", "Au", "Au", "Au", "Au", "Au", "Au", "Au", "Au", "Au", "Au", "Au", "Au", "Au", "Au", "Au", "Au"], "cartesian_positions_angstrom": [[-0.982, 0.564, -16.12], [-9.799, 3.399, -16.097], [-6.86, 0.58, -16.128], [-9.8, 0.619, -16.116], [-3.924, 3.289, -16.049], [-6.863, 3.351, -16.071], [-0.977, 3.335, -16.066], [-3.918, 0.523, -16.014], [-8.302, 4.93, -13.995], [-11.283, 4.923, -13.994], [-5.477, 1.783, -13.92], [-2.438, 4.625, -13.888], [-2.358, 1.782, -13.915], [-5.395, 4.631, -13.884], [-8.378, 2.081, -13.891], [-11.22, 2.077, -13.879], [-9.796, 2.656, -11.84], [-5.85, 2.792, -11.816], [-1.97, 2.791, -11.814], [-7.854, 4.092, -11.711], [-11.732, 4.096, -11.705], [-3.909, 4.197, -11.69], [-9.794, 1.35, -9.838], [-5.879, 1.402, -9.836], [-1.947, 1.403, -9.834], [-7.83, 5.552, -9.813], [-11.758, 5.553, -9.807], [-3.913, 5.611, -9.791], [-9.797, 2.773, -7.886], [-5.883, 2.779, -7.866], [-1.951, 2.779, -7.864], [-3.917, 4.158, -7.865], [-11.758, 4.16, -7.853], [-7.837, 4.161, -7.855], [0.006, 0.001, -5.887], [-7.842, 0.002, -5.888], [-3.918, -0.004, -5.892], [-1.959, 1.39, -5.894], [-9.799, 1.397, -5.9], [-5.878, 1.391, -5.894], [-9.802, 2.772, -3.921], [-5.881, 2.772, -3.921], [-1.96, 2.772, -3.921], [0.0, 4.158, -3.921], [-7.841, 4.158, -3.921], [-3.921, 4.158, -3.921], [-7.841, 0.0, -1.96], [-3.921, 0.0, -1.96], [0.0, 0.0, -1.96], [-9.802, 1.386, -1.96], [-5.881, 1.386, -1.96], [-1.96, 1.386, -1.96], [-5.881, 2.772, 0.0], [-1.96, 2.772, 0.0], [-9.802, 2.772, 0.0], [-7.841, 4.158, 0.0], [-3.921, 4.158, 0.0], [0.0, 4.158, 0.0], [-3.921, 0.0, 1.96], [0.0, 0.0, 1.96], [-7.841, 0.0, 1.96], [-5.881, 1.386, 1.96], [-1.96, 1.386, 1.96], [-9.802, 1.386, 1.96], [-1.96, 2.772, 3.921], [-9.802, 2.772, 3.921], [-5.881, 2.772, 3.921], [-3.921, 4.158, 3.921], [0.0, 4.158, 3.921], [-7.841, 4.158, 3.921], [-0.003, -0.009, 5.903], [-7.849, -0.004, 5.899], [-3.925, -0.0, 5.891], [-1.961, 1.39, 5.898], [-9.808, 1.391, 5.899], [-5.889, 1.385, 5.883], [-3.932, 4.148, 7.855], [-11.766, 4.16, 7.891], [-7.853, 4.157, 7.875], [-5.896, 2.766, 7.848], [-1.97, 2.774, 7.876], [-9.804, 2.769, 7.883], [-3.939, 5.536, 9.821], [-11.766, 0.054, 9.836], [-5.907, 1.358, 9.795], [-1.985, 1.38, 9.839], [-7.861, 5.511, 9.874], [-9.79, 1.398, 9.862], [-11.772, 4.168, 11.734], [-3.934, 4.084, 11.75], [-5.931, 2.722, 11.777], [-1.925, 2.749, 11.823], [-7.871, 4.133, 11.863], [-9.845, 2.742, 11.881], [-5.84, 1.176, 13.548], [-3.813, 5.513, 13.818], [-1.43, 1.732, 13.913], [-10.262, 4.453, 13.986], [-10.23, 1.633, 13.931], [-7.693, 5.375, 14.043], [-1.252, 4.543, 14.068], [-4.222, 2.797, 14.45], [-6.097, 1.304, 16.056], [-8.746, 3.723, 16.224], [0.008, 0.822, 16.223], [-2.872, 1.182, 16.366], [-8.903, 0.976, 16.335], [-11.646, 3.576, 16.351], [-5.913, 4.073, 16.295], [-2.773, 4.002, 16.408], [-1.411, 5.272, 18.492], [-10.274, 5.155, 18.45], [-7.331, 5.301, 18.399], [-4.417, 5.36, 18.383], [-1.43, 2.487, 18.476], [-10.241, 2.388, 18.456], [-7.318, 2.518, 18.391], [-4.42, 2.573, 18.367], [-11.721, 3.838, 20.576], [-8.77, 3.866, 20.545], [-5.849, 3.943, 20.522], [-2.944, 3.918, 20.541], [-11.726, 1.073, 20.587], [-8.791, 1.084, 20.547], [-5.859, 1.168, 20.511], [-2.935, 1.143, 20.537], [-10.266, 2.469, 22.687], [-7.329, 2.521, 22.636], [-4.382, 2.543, 22.636], [-1.437, 2.491, 22.686], [-10.271, 5.24, 22.68], [-7.318, 5.305, 22.66], [-4.383, 5.328, 22.649], [-1.438, 5.262, 22.668]]}}], "notes_on_the_results": {"notes": ["in 1 of its 4 cells the two crystals have mixed, so the interface isn't abrupt: the barrier there is that of the mixed layer found, and not of the contact's own crystal and face, and the interface energy includes the heat of that reaction, as far as this thin cell and short search let it go"]}, "run_times": ["structure search with the learned potential PET-MAD, 6 runs (79 to 177 atoms): 499 to 860 s each on 16 vCPUs (AMD EPYC, Intel Xeon).", "r²SCAN relaxation in our DFT code, 4 runs (134 to 177 atoms): 141 to 525 s each on 16 vCPUs (AMD EPYC, Intel Xeon).", "r²SCAN single point in our DFT code (172 atoms): 553 s on 60 vCPUs (AMD EPYC).", "r²SCAN single point in our DFT code, 3 runs (134 to 177 atoms): 154 to 205 s each on 16 vCPUs (AMD EPYC)."]}